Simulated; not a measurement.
{"material": "amorphous Y₀.₇Sc₀.₃O₁.₀₉N₀.₂₇ on Ge", "family": "amorphous insulators on silicon, germanium and other cubic channels", "design": {"channel": "Ge", "host": "Y", "guest": "Sc", "share": 0.3, "nitrogen": 0.2}, "what": "one periodic stack of amorphous Y₀.₇Sc₀.₃O₁.₀₉N₀.₂₇ and Ge(001), with two interfaces", "formula": "Sc16Y37Ge88N17O70", "method": "A stack is periodic, with two abrupt interfaces on Ge(001), and has no native oxide, interlayer, hydrogen or fixed charge. The insulator has just enough extra anions to take the electrons of the faces' cut bonds. The insulator was melted and quenched between the faces by the learned potential PET-MAD, with every mass set to 25 u, under restraints that keep the channel whole, its back bonds free of anions, the anions apart and the film unpolarised. Then r²SCAN relaxed it for up to about eight steps at one k-point, with the channel's inner planes held, and lined up the two sides by the potentials at their atoms. The insulator's edges are medians over 6 cells of the glass alone, which PET-MAD quenched and r²SCAN relaxed. They are from PBE0 with 1/ε∞ of exact exchange, in one snapshot of PET-MAD's zero-point and 300 K vibrations. The channel's edges are HSE06's at r²SCAN's lattice, with the valence edge raised as spin–orbit coupling raises r²SCAN's. The code is our DFT code, but for the channel's lattice and spin–orbit shift and the glass's ε∞, which are VASP's.", "check_against_measurements": {"summary": "This method failed its check, against internal photoemission from one group on 12 channels and photoemission from seven groups on silicon. Between channels, a change in the insulator's conduction edge over the channel's valence edge was 0.68 eV off (root mean square), where 0.5 was allowed and predicting no change gives 0.70. A change of insulator was 0.69 eV off for electrons, against 0.64, and 0.87 for holes, against 0.92. Without silica, both were about twice as far off as predicting no change. Against internal photoemission, the conduction edges of insulators other than silica lay 0.5 eV too low on silicon, on average, and 0.5 eV too high on germanium. Barriers for holes were 0.7 eV too high on average, and Al₂O₃'s and HfO₂'s on silicon 0.9 to 2.3 eV too high. Nine of the alloy channels weren't compared, SiGe among them. The channel's gap, which the barrier for electrons subtracts, is unchecked, as are the density, the permittivity and the bonds.", "properties": {}}, "caveats": ["The potential feels no long-range field, and it sets where the ions near the interface end up, and so the interface's dipole. Melting eight pairs again in r²SCAN moved their mean barriers by up to 0.7 eV, and the standard errors leave that out.", "A stack has a gap if r²SCAN gives it over 0.3 eV at its one k-point. The others are averaged in, and the mean is unsound if they are the majority.", "By our own rule, a cell is partly crystallised if its cations' strongest Bragg peak is over half a perfect crystal's. Glassy ones have 0.15 to 0.4 of it, and some lie between.", "The hybrid's gaps of these glasses can miss those of real films by about 2 eV either way. Silica's is 9.9 eV against a measured 8.9 (Afanas'ev and Stesmans, 2000)."], "this_stack": {"electron_barrier_ev": 2.138, "hole_barrier_ev": 1.43, "r2scan_gap_at_one_k_point_ev": 0.252}, "mean_of_all_stacks": {"electron_barrier_ev": 1.986, "hole_barrier_ev": 1.583, "percent_with_a_gap": 50.0}, "partly_crystallised": false, "strongest_bragg_peak_of_the_cations": 0.263, "mean_atom_of_the_channel_faces": {"bonds_to_insulator_anions": 1.688, "bonds_to_insulator_cations": 0.0, "bonds_along_the_face": 0.25, "share_with_under_four_bonds": 0.062}, "largest_force_left_ev_angstrom": 0.415, "quench_ps": 13.8, "structure_from_learned_potential": {"lattice_angstrom": [[11.361, 0.0, 0.0], [0.0, 11.361, 0.0], [0.0, 0.0, 32.614]], "sites_fractional": [["Ge", 0.999, 0.9798, 0.4299], ["Ge", 0.1925, 0.1967, 0.4469], ["Ge", 0.0664, 0.571, 0.4389], ["Ge", 0.221, 0.7335, 0.4366], ["Ge", 0.4976, 0.0137, 0.4291], ["Ge", 0.7329, 0.1998, 0.4325], ["Ge", 0.5198, 0.4967, 0.4304], ["Ge", 0.783, 0.7985, 0.4331], ["Ge", 0.1222, 0.377, 0.4031], ["Ge", 0.3555, 0.136, 0.3935], ["Ge", 0.1334, 0.8706, 0.3871], ["Ge", 0.3779, 0.6283, 0.3968], ["Ge", 0.6343, 0.3591, 0.391], ["Ge", 0.879, 0.1109, 0.3874], ["Ge", 0.625, 0.8793, 0.3898], ["Ge", 0.8866, 0.6343, 0.3957], ["Ge", 0.0011, 0.2564, 0.3513], ["Ge", 0.254, 0.0029, 0.3472], ["Ge", 0.0012, 0.7496, 0.3467], ["Ge", 0.2519, 0.4947, 0.3528], ["Ge", 0.4938, 0.248, 0.3486], ["Ge", 0.7477, 0.998, 0.3453], ["Ge", 0.5005, 0.7487, 0.3493], ["Ge", 0.7578, 0.5032, 0.3512], ["Ge", 0.125, 0.125, 0.3048], ["Ge", 0.375, 0.375, 0.3048], ["Ge", 0.125, 0.625, 0.3048], ["Ge", 0.375, 0.875, 0.3048], ["Ge", 0.625, 0.125, 0.3048], ["Ge", 0.875, 0.375, 0.3048], ["Ge", 0.625, 0.625, 0.3048], ["Ge", 0.875, 0.875, 0.3048], ["Ge", 0.0, 0.0, 0.2613], ["Ge", 0.25, 0.25, 0.2613], ["Ge", 0.0, 0.5, 0.2613], ["Ge", 0.25, 0.75, 0.2613], ["Ge", 0.5, 0.0, 0.2613], ["Ge", 0.75, 0.25, 0.2613], ["Ge", 0.5, 0.5, 0.2613], ["Ge", 0.75, 0.75, 0.2613], ["Ge", 0.125, 0.375, 0.2177], ["Ge", 0.375, 0.125, 0.2177], ["Ge", 0.125, 0.875, 0.2177], ["Ge", 0.375, 0.625, 0.2177], ["Ge", 0.625, 0.375, 0.2177], ["Ge", 0.875, 0.125, 0.2177], ["Ge", 0.625, 0.875, 0.2177], ["Ge", 0.875, 0.625, 0.2177], ["Ge", 0.0, 0.25, 0.1742], ["Ge", 0.25, 0.0, 0.1742], ["Ge", 0.0, 0.75, 0.1742], ["Ge", 0.25, 0.5, 0.1742], ["Ge", 0.5, 0.25, 0.1742], ["Ge", 0.75, 0.0, 0.1742], ["Ge", 0.5, 0.75, 0.1742], ["Ge", 0.75, 0.5, 0.1742], ["Ge", 0.125, 0.125, 0.1306], ["Ge", 0.375, 0.375, 0.1306], ["Ge", 0.125, 0.625, 0.1306], ["Ge", 0.375, 0.875, 0.1306], ["Ge", 0.625, 0.125, 0.1306], ["Ge", 0.875, 0.375, 0.1306], ["Ge", 0.625, 0.625, 0.1306], ["Ge", 0.875, 0.875, 0.1306], ["Ge", 0.0055, 0.0042, 0.0873], ["Ge", 0.2534, 0.2493, 0.0854], ["Ge", 0.9995, 0.5027, 0.085], ["Ge", 0.2514, 0.7528, 0.0849], ["Ge", 0.4974, 0.0052, 0.0814], ["Ge", 0.7433, 0.2586, 0.0851], ["Ge", 0.5023, 0.5037, 0.0856], ["Ge", 0.7436, 0.7539, 0.0861], ["Ge", 0.1301, 0.378, 0.0428], ["Ge", 0.3762, 0.1389, 0.0341], ["Ge", 0.1377, 0.8896, 0.041], ["Ge", 0.3904, 0.6393, 0.0414], ["Ge", 0.629, 0.3916, 0.0375], ["Ge", 0.8822, 0.1391, 0.0462], ["Ge", 0.626, 0.8769, 0.037], ["Ge", 0.8779, 0.6403, 0.0424], ["Ge", 0.0237, 0.2379, 0.9976], ["Ge", 0.2307, 0.0318, 0.989], ["Ge", 0.9641, 0.8116, 0.0062], ["Ge", 0.2625, 0.5081, 0.0032], ["Ge", 0.4791, 0.3021, 0.9899], ["Ge", 0.7952, 0.9824, 0.0066], ["Ge", 0.5248, 0.7328, 0.9875], ["Ge", 0.7523, 0.5334, 0.9928], ["O", 0.3758, 0.6741, 0.8132], ["Y", 0.0312, 0.906, 0.5976], ["O", 0.0594, 0.5856, 0.493], ["Y", 0.2289, 0.2528, 0.8287], ["O", 0.8448, 0.4969, 0.5176], ["Sc", 0.2339, 0.4367, 0.9171], ["O", 0.2689, 0.2024, 0.4946], ["Y", 0.2148, 0.8877, 0.6706], ["N", 0.242, 0.7105, 0.7041], ["O", 0.0168, 0.3042, 0.9468], ["O", 0.1222, 0.7419, 0.7977], ["Sc", 0.5932, 0.1869, 0.8267], ["Y", 0.4556, 0.3593, 0.7652], ["O", 0.6169, 0.1028, 0.4523], ["Y", 0.5686, 0.0335, 0.5242], ["Y", 0.8958, 0.1607, 0.8339], ["Sc", 0.6924, 0.1717, 0.9149], ["O", 0.7512, 0.8361, 0.9135], ["O", 0.2799, 0.0222, 0.9374], ["Y", 0.4454, 0.1732, 0.6617], ["O", 0.442, 0.8282, 0.6623], ["O", 0.2343, 0.8407, 0.5866], ["Y", 0.4209, 0.9125, 0.6007], ["O", 0.5919, 0.2752, 0.6336], ["Y", 0.697, 0.3757, 0.5237], ["Y", 0.1867, 0.3496, 0.7311], ["O", 0.0494, 0.029, 0.8861], ["Y", 0.1784, 0.6842, 0.5471], ["Sc", 0.7129, 0.8772, 0.5875], ["N", 0.2711, 0.4124, 0.791], ["O", 0.2328, 0.7905, 0.488], ["N", 0.7264, 0.8223, 0.7285], ["Sc", 0.3801, 0.2279, 0.5457], ["O", 0.8014, 0.2308, 0.6652], ["N", 0.6191, 0.5128, 0.5656], ["Y", 0.2348, 0.9898, 0.512], ["O", 0.2384, 0.7597, 0.8821], ["N", 0.1321, 0.4587, 0.6736], ["O", 0.353, 0.5143, 0.8831], ["O", 0.6409, 0.6309, 0.9695], ["Sc", 0.7427, 0.4257, 0.8241], ["O", 0.0414, 0.2649, 0.8617], ["Y", 0.2147, 0.5721, 0.8246], ["N", 0.5584, 0.0991, 0.8792], ["O", 0.0145, 0.7694, 0.5518], ["O", 0.0941, 0.0558, 0.5577], ["N", 0.7464, 0.7985, 0.8182], ["Y", 0.5559, 0.7427, 0.7991], ["Y", 0.7469, 0.5908, 0.614], ["Sc", 0.2158, 0.4306, 0.618], ["O", 0.3206, 0.0409, 0.6394], ["O", 0.3505, 0.552, 0.62], ["Y", 0.0426, 0.0843, 0.7343], ["O", 0.0037, 0.2786, 0.7219], ["Sc", 0.1204, 0.1659, 0.9145], ["O", 0.5211, 0.6789, 0.7342], ["Y", 0.9058, 0.6743, 0.8059], ["O", 0.2713, 0.0186, 0.8304], ["Sc", 0.899, 0.4218, 0.7489], ["O", 0.1903, 0.567, 0.9593], ["O", 0.7598, 0.7222, 0.5593], ["O", 0.0295, 0.8001, 0.6577], ["Y", 0.9822, 0.4115, 0.5562], ["O", 0.5616, 0.5029, 0.4808], ["O", 0.8559, 0.0335, 0.7208], ["O", 0.7556, 0.0037, 0.5362], ["O", 0.987, 0.7749, 0.8722], ["Y", 0.7346, 0.1545, 0.6094], ["O", 0.0788, 0.2907, 0.6052], ["O", 0.5432, 0.8369, 0.5525], ["O", 0.5582, 0.2934, 0.943], ["O", 0.8033, 0.2374, 0.4783], ["O", 0.4262, 0.2011, 0.8036], ["Sc", 0.6868, 0.3679, 0.6796], ["O", 0.5809, 0.5965, 0.8748], ["N", 0.836, 0.4804, 0.6925], ["O", 0.8496, 0.9766, 0.6122], ["Sc", 0.7074, 0.1381, 0.7318], ["O", 0.0068, 0.7828, 0.9544], ["Y", 0.9288, 0.4041, 0.8968], ["O", 0.8394, 0.2502, 0.5592], ["Y", 0.7068, 0.6215, 0.7162], ["N", 0.5945, 0.5253, 0.6615], ["Sc", 0.4127, 0.6988, 0.8834], ["O", 0.4934, 0.8447, 0.8581], ["Y", 0.7465, 0.6565, 0.9005], ["Y", 0.8891, 0.6861, 0.5107], ["Sc", 0.1778, 0.1445, 0.6111], ["Sc", 0.5559, 0.8789, 0.7109], ["O", 0.1452, 0.5101, 0.5684], ["Y", 0.9613, 0.352, 0.6579], ["Y", 0.9108, 0.9371, 0.9211], ["O", 0.0877, 0.0403, 0.6515], ["O", 0.2054, 0.9578, 0.7326], ["Y", 0.9019, 0.1065, 0.5202], ["N", 0.0891, 0.0764, 0.4639], ["O", 0.8236, 0.513, 0.9445], ["O", 0.4328, 0.9681, 0.4752], ["O", 0.7648, 0.5448, 0.7762], ["N", 0.3594, 0.2477, 0.7168], ["N", 0.0949, 0.1084, 0.9764], ["N", 0.9024, 0.8803, 0.459], ["Y", 0.5994, 0.6684, 0.5255], ["O", 0.8968, 0.4759, 0.607], ["O", 0.576, 0.0542, 0.6999], ["Y", 0.065, 0.6268, 0.6987], ["O", 0.7173, 0.7207, 0.4742], ["Y", 0.3883, 0.9968, 0.8825], ["O", 0.4532, 0.8982, 0.7612], ["O", 0.8509, 0.545, 0.8555], ["O", 0.0221, 0.541, 0.762], ["O", 0.3755, 0.0525, 0.5513], ["O", 0.7299, 0.7755, 0.6406], ["Y", 0.6729, 0.9325, 0.8628], ["Y", 0.2842, 0.787, 0.7629], ["N", 0.7041, 0.0758, 0.7928], ["N", 0.3326, 0.2837, 0.6022], ["Y", 0.8562, 0.8874, 0.6754], ["Y", 0.1078, 0.9029, 0.8388], ["O", 0.5684, 0.3772, 0.8236], ["O", 0.8088, 0.06, 0.8807], ["O", 0.8421, 0.3122, 0.7936], ["O", 0.2608, 0.2696, 0.8971], ["Y", 0.4123, 0.6409, 0.6764], ["O", 0.104, 0.5218, 0.8834], ["O", 0.9755, 0.0035, 0.7957], ["O", 0.5535, 0.2316, 0.5357], ["O", 0.4534, 0.7584, 0.9412], ["Y", 0.5246, 0.4181, 0.8875], ["Sc", 0.1017, 0.6914, 0.9113], ["Y", 0.3439, 0.0788, 0.7603], ["N", 0.8407, 0.7747, 0.7346], ["Y", 0.4974, 0.4323, 0.6092], ["O", 0.1716, 0.1788, 0.771], ["O", 0.3599, 0.4061, 0.9723], ["N", 0.7525, 0.306, 0.8764], ["Sc", 0.8104, 0.9293, 0.7768], ["O", 0.6303, 0.3015, 0.7327], ["O", 0.7771, 0.0583, 0.9592], ["O", 0.5932, 0.019, 0.6002]]}, "structure_after_r2scan": {"lattice_angstrom": [[11.361, 0.0, 0.0], [0.0, 11.361, 0.0], [0.0, 0.0, 32.614]], "sites_fractional": [["Ge", 0.9956, 0.9851, 0.4286], ["Ge", 0.1946, 0.1941, 0.4471], ["Ge", 0.0628, 0.5618, 0.4377], ["Ge", 0.2142, 0.7228, 0.4371], ["Ge", 0.4931, 0.0099, 0.429], ["Ge", 0.7278, 0.1917, 0.4334], ["Ge", 0.517, 0.494, 0.4296], ["Ge", 0.7827, 0.8015, 0.439], ["Ge", 0.121, 0.3724, 0.4028], ["Ge", 0.3535, 0.1323, 0.3932], ["Ge", 0.1287, 0.8664, 0.3887], ["Ge", 0.3744, 0.6268, 0.3959], ["Ge", 0.6345, 0.3559, 0.3916], ["Ge", 0.8752, 0.1131, 0.3865], ["Ge", 0.6246, 0.8752, 0.3925], ["Ge", 0.8845, 0.6397, 0.3978], ["Ge", 0.0005, 0.2555, 0.3503], ["Ge", 0.2497, 0.9986, 0.3473], ["Ge", 0.9991, 0.7472, 0.3467], ["Ge", 0.2492, 0.4914, 0.3521], ["Ge", 0.4929, 0.2465, 0.3484], ["Ge", 0.7448, 0.9946, 0.3457], ["Ge", 0.5013, 0.7476, 0.3493], ["Ge", 0.7577, 0.5048, 0.3516], ["Ge", 0.125, 0.125, 0.3048], ["Ge", 0.375, 0.375, 0.3048], ["Ge", 0.125, 0.625, 0.3048], ["Ge", 0.375, 0.875, 0.3048], ["Ge", 0.625, 0.125, 0.3048], ["Ge", 0.875, 0.375, 0.3048], ["Ge", 0.625, 0.625, 0.3048], ["Ge", 0.875, 0.875, 0.3048], ["Ge", 0.0, 0.0, 0.2613], ["Ge", 0.25, 0.25, 0.2613], ["Ge", 0.0, 0.5, 0.2613], ["Ge", 0.25, 0.75, 0.2613], ["Ge", 0.5, 0.0, 0.2613], ["Ge", 0.75, 0.25, 0.2613], ["Ge", 0.5, 0.5, 0.2613], ["Ge", 0.75, 0.75, 0.2613], ["Ge", 0.125, 0.375, 0.2177], ["Ge", 0.375, 0.125, 0.2177], ["Ge", 0.125, 0.875, 0.2177], ["Ge", 0.375, 0.625, 0.2177], ["Ge", 0.625, 0.375, 0.2177], ["Ge", 0.875, 0.125, 0.2177], ["Ge", 0.625, 0.875, 0.2177], ["Ge", 0.875, 0.625, 0.2177], ["Ge", 0.0, 0.25, 0.1742], ["Ge", 0.25, 0.0, 0.1742], ["Ge", 0.0, 0.75, 0.1742], ["Ge", 0.25, 0.5, 0.1742], ["Ge", 0.5, 0.25, 0.1742], ["Ge", 0.75, 0.0, 0.1742], ["Ge", 0.5, 0.75, 0.1742], ["Ge", 0.75, 0.5, 0.1742], ["Ge", 0.125, 0.125, 0.1306], ["Ge", 0.375, 0.375, 0.1306], ["Ge", 0.125, 0.625, 0.1306], ["Ge", 0.375, 0.875, 0.1306], ["Ge", 0.625, 0.125, 0.1306], ["Ge", 0.875, 0.375, 0.1306], ["Ge", 0.625, 0.625, 0.1306], ["Ge", 0.875, 0.875, 0.1306], ["Ge", 0.0036, 0.007, 0.0875], ["Ge", 0.2534, 0.2492, 0.0866], ["Ge", 0.9976, 0.5028, 0.087], ["Ge", 0.2513, 0.7518, 0.0862], ["Ge", 0.4978, 0.0028, 0.0829], ["Ge", 0.7444, 0.255, 0.0861], ["Ge", 0.5005, 0.5029, 0.0863], ["Ge", 0.7422, 0.7522, 0.0871], ["Ge", 0.1306, 0.3816, 0.0458], ["Ge", 0.3751, 0.1339, 0.0368], ["Ge", 0.132, 0.8837, 0.0435], ["Ge", 0.3848, 0.6353, 0.042], ["Ge", 0.6223, 0.3819, 0.0399], ["Ge", 0.8818, 0.1415, 0.0448], ["Ge", 0.6232, 0.8739, 0.0385], ["Ge", 0.8737, 0.6337, 0.0445], ["Ge", 0.0324, 0.2444, 0.9998], ["Ge", 0.2247, 0.0279, 0.9956], ["Ge", 0.9603, 0.8026, 0.0097], ["Ge", 0.2623, 0.5012, 0.0034], ["Ge", 0.4741, 0.293, 0.992], ["Ge", 0.7939, 0.9762, 0.0096], ["Ge", 0.5176, 0.7291, 0.9898], ["Ge", 0.7424, 0.5229, 0.9987], ["O", 0.3545, 0.6518, 0.8159], ["Y", 0.0248, 0.8729, 0.5959], ["O", 0.0554, 0.5652, 0.492], ["Y", 0.2333, 0.2115, 0.831], ["O", 0.8386, 0.4617, 0.5224], ["Sc", 0.1998, 0.4123, 0.9185], ["O", 0.2709, 0.1922, 0.4952], ["Y", 0.2014, 0.8499, 0.6707], ["N", 0.2301, 0.6758, 0.7093], ["O", 0.0449, 0.3139, 0.9491], ["O", 0.0996, 0.7197, 0.8045], ["Sc", 0.5767, 0.1502, 0.8277], ["Y", 0.4515, 0.3246, 0.7652], ["O", 0.6105, 0.097, 0.4533], ["Y", 0.5552, 0.0026, 0.5264], ["Y", 0.8926, 0.1407, 0.8424], ["Sc", 0.6826, 0.1447, 0.9163], ["O", 0.7317, 0.8038, 0.9188], ["O", 0.2719, 0.0124, 0.944], ["Y", 0.4331, 0.1444, 0.6588], ["O", 0.4234, 0.7928, 0.664], ["O", 0.2189, 0.7986, 0.5935], ["Y", 0.4043, 0.8788, 0.6019], ["O", 0.5865, 0.2439, 0.6349], ["Y", 0.6897, 0.3392, 0.5277], ["Y", 0.179, 0.3164, 0.7341], ["O", 0.0345, 0.0088, 0.894], ["Y", 0.1698, 0.6497, 0.5483], ["Sc", 0.6987, 0.8437, 0.5905], ["N", 0.2722, 0.3776, 0.7932], ["O", 0.2254, 0.774, 0.4893], ["N", 0.7138, 0.7986, 0.7351], ["Sc", 0.3737, 0.2012, 0.5476], ["O", 0.7904, 0.1867, 0.6691], ["N", 0.6077, 0.4815, 0.5677], ["Y", 0.2286, 0.9755, 0.5071], ["O", 0.2278, 0.7587, 0.8891], ["N", 0.1224, 0.4208, 0.6764], ["O", 0.3204, 0.4992, 0.8843], ["O", 0.63, 0.6196, 0.9761], ["Sc", 0.732, 0.3931, 0.8287], ["O", 0.0451, 0.2414, 0.8684], ["Y", 0.1971, 0.5343, 0.8229], ["N", 0.544, 0.0709, 0.8824], ["O", 0.005, 0.7296, 0.5535], ["O", 0.0873, 0.0198, 0.5559], ["N", 0.7306, 0.7696, 0.8223], ["Y", 0.5321, 0.7237, 0.8004], ["Y", 0.7391, 0.5554, 0.6153], ["Sc", 0.2051, 0.3962, 0.6204], ["O", 0.3088, 0.0062, 0.6416], ["O", 0.3396, 0.5181, 0.6244], ["Y", 0.0291, 0.0534, 0.7412], ["O", 0.9935, 0.2431, 0.7269], ["Sc", 0.1288, 0.1401, 0.9174], ["O", 0.524, 0.6603, 0.735], ["Y", 0.8924, 0.6486, 0.8156], ["O", 0.2513, 0.0101, 0.8456], ["Sc", 0.8939, 0.3932, 0.754], ["O", 0.1851, 0.5538, 0.96], ["O", 0.7513, 0.6888, 0.5632], ["O", 0.0169, 0.7622, 0.6608], ["Y", 0.9717, 0.3678, 0.5611], ["O", 0.5502, 0.4917, 0.4808], ["O", 0.8445, 0.9892, 0.7247], ["O", 0.7397, 0.9732, 0.5407], ["O", 0.9725, 0.7584, 0.8781], ["Y", 0.7243, 0.1195, 0.6104], ["O", 0.0707, 0.2539, 0.6086], ["O", 0.5315, 0.8057, 0.5543], ["O", 0.5467, 0.2755, 0.9446], ["O", 0.7971, 0.2152, 0.4806], ["O", 0.4181, 0.1606, 0.8006], ["Sc", 0.6805, 0.3305, 0.6817], ["O", 0.5494, 0.5605, 0.8831], ["N", 0.8304, 0.4444, 0.6967], ["O", 0.8378, 0.9381, 0.6145], ["Sc", 0.6943, 0.1008, 0.7323], ["O", 0.0039, 0.7665, 0.9591], ["Y", 0.9166, 0.3844, 0.9015], ["O", 0.8278, 0.2128, 0.5609], ["Y", 0.7003, 0.584, 0.7157], ["N", 0.5853, 0.4891, 0.6662], ["Sc", 0.3915, 0.6709, 0.8852], ["O", 0.4791, 0.8136, 0.86], ["Y", 0.7148, 0.6234, 0.907], ["Y", 0.8816, 0.6431, 0.5139], ["Sc", 0.1699, 0.1074, 0.6102], ["Sc", 0.5315, 0.8437, 0.7108], ["O", 0.1305, 0.4779, 0.571], ["Y", 0.9536, 0.3106, 0.6623], ["Y", 0.8943, 0.9054, 0.9234], ["O", 0.0763, 0.999, 0.6475], ["O", 0.1878, 0.9288, 0.7331], ["Y", 0.8851, 0.0682, 0.5173], ["N", 0.0901, 0.0761, 0.4628], ["O", 0.8087, 0.4902, 0.9507], ["O", 0.4255, 0.9589, 0.4745], ["O", 0.7638, 0.5159, 0.7796], ["N", 0.3535, 0.2227, 0.7154], ["N", 0.0949, 0.1099, 0.9816], ["N", 0.8879, 0.9075, 0.4622], ["Y", 0.5942, 0.6394, 0.5275], ["O", 0.8797, 0.4289, 0.6113], ["O", 0.5515, 0.0203, 0.7046], ["Y", 0.0577, 0.5862, 0.7009], ["O", 0.7225, 0.7123, 0.4789], ["Y", 0.3773, 0.9585, 0.8913], ["O", 0.431, 0.8654, 0.762], ["O", 0.8267, 0.5208, 0.8623], ["O", 0.0252, 0.5066, 0.7666], ["O", 0.3611, 0.0235, 0.5529], ["O", 0.7211, 0.7394, 0.6464], ["Y", 0.6565, 0.8995, 0.8676], ["Y", 0.2543, 0.7651, 0.7663], ["N", 0.6907, 0.047, 0.7943], ["N", 0.3259, 0.2504, 0.6047], ["Y", 0.8556, 0.8549, 0.6743], ["Y", 0.0977, 0.8838, 0.846], ["O", 0.5576, 0.3394, 0.8278], ["O", 0.7933, 0.0257, 0.8826], ["O", 0.844, 0.2888, 0.8008], ["O", 0.2707, 0.2576, 0.8987], ["Y", 0.3974, 0.6047, 0.6802], ["O", 0.0808, 0.508, 0.8847], ["O", 0.9649, 0.9814, 0.8022], ["O", 0.5481, 0.1975, 0.5403], ["O", 0.4478, 0.7545, 0.9431], ["Y", 0.4784, 0.3841, 0.8883], ["Sc", 0.0928, 0.6743, 0.9146], ["Y", 0.3403, 0.0533, 0.7527], ["N", 0.813, 0.7511, 0.7395], ["Y", 0.4883, 0.4023, 0.6123], ["O", 0.1717, 0.1433, 0.7724], ["O", 0.3555, 0.3944, 0.975], ["N", 0.7604, 0.2723, 0.8805], ["Sc", 0.7999, 0.9066, 0.7839], ["O", 0.6276, 0.2671, 0.7358], ["O", 0.7703, 0.0398, 0.961], ["O", 0.579, 0.9831, 0.6052]]}, "definitions": "The barrier for holes is the channel's valence edge less the insulator's, and that for electrons is the insulator's conduction edge less the channel's. By our own rule, the glass's valence edge passes over one filled level for every 20 anions, which in oxides usually puts it 0.2 to 0.7 eV under the highest, and with nitrogen can put it further. Its conduction edge passes over up to as many empty levels that are spread over fewer than ten atoms.", "run_times": ["r²SCAN and HSE06 on the channel's crystal in our DFT code (8 atoms): 44 s on 16 vCPUs (Intel Xeon).", "melt, quench and vibrations of the glass with PET-MAD, 6 runs (104 atoms): 2,181 to 2,234 s each on 4 vCPUs (AMD EPYC).", "r²SCAN relaxation of the glass in our DFT code, 6 runs (104 atoms): 133 to 477 s each on 16 vCPUs (AMD EPYC, Intel Xeon).", "levels of the glass in our DFT code, once with HSE06 and twice with dielectric-dependent PBE0, 6 runs (104 atoms): 210 to 479 s each on 16 vCPUs (AMD EPYC, Intel Xeon).", "melt and quench of the insulator on the channel with PET-MAD, 10 runs (228 atoms): 838 to 1,680 s each on 16 vCPUs (AMD EPYC).", "r²SCAN relaxation of the stack in our DFT code, 10 runs (228 atoms): 310 to 1,048 s each on 16 vCPUs (AMD EPYC, Intel Xeon)."]}